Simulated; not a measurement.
{"material": "amorphous Hf₃₉Zr₃₃Al₂₈ oxide", "family": "amorphous high-κ oxides", "design": {"base": "Hf", "second": "Al", "second_percent": 28, "third": "Zr", "third_percent": 33, "fourth": null, "fourth_percent": 0, "nitrogen": 0}, "nominal_atomic_percent": {"Al": 9.79, "Hf": 13.64, "O": 65.03, "Zr": 11.54}, "method": "The learned potential PET-MAD-S 1.6 cooled 6 melts of about 102 atoms (starting temperature 4100 to 4400 K) at 90 to 98 K/ps, with its pressure corrected to DFT's, to 45% of their starting temperature, and then to 300 K in a few ps. r²SCAN+rVV10 then relaxed each glass's atoms and volume at 0 K. Springs kept the hot anions from pairing. So fast a quench leaves more disorder than a real glass has, and the composition may really crystallise or unmix. VASP then calculated the cells in r²SCAN+rVV10 at one k-point, without spin. A cell counts as relaxed if no force is over 0.15 eV/Å. A learned potential proposes how the ions follow a strain or a field, and directions in which it slides are pinned. That can leave one cell's modulus a fifth too high. The moduli are Voigt's averages, an upper bound. Neighbours are counted within 1.32 times the cation's usual distance to its three nearest anions, and their means are over the cations. The mean bond length averages each kind of bond's median. The formation energy is from the elements' crystals and molecules, whose runs had their own cutoff and k-meshes, with no correction. The electrons' responses are plain r²SCAN's. The spectrum is of independent electrons on a finer mesh, with the empty bands raised by HSE06's shift. Tauc's line is fitted where α is 30,000 to 200,000 per cm, and no gap is given where it ends well below the cells' lowest transitions. The index is at 633 nm, from ε∞ in a finite field, with that spectrum's dispersion.", "check_against_measurements": {"summary": "Against measurements on dense films and bulk glasses of oxides and oxynitrides, this method's mean error, and its root-mean-square error in a change, were: density 1% low and 5% (45 cases); Young's modulus 18% low and 21% (29 cases); index 1% high and 3% (34 cases); dielectric constant κ 3% low and 37% (76 cases); Tauc gap 13% low and 23% (31 cases, and 1 with no value). Over amorphous materials of all sorts, they were 1% high and 2% for 50 bond lengths, and 1% high and 13% for 53 coordination numbers. No formation energy or thermal conductivity was compared.", "properties": {"density": {"bar": "met", "least_change_taken_as_resolved": "12%"}, "Young's modulus": {"bar": "missed, with an error in a change of 21% (23% among films), against a bar of 11% and 64% for predicting no change", "least_change_taken_as_resolved": "26%"}, "refractive index": {"bar": "missed, with an error in a change of 4.1% among films, against a bar of 3.5% and 19% for predicting no change", "least_change_taken_as_resolved": "7%"}, "dielectric constant κ": {"bar": "missed, with an error in a change of 37% (45% among films), against a bar of 15% and 90% for predicting no change", "least_change_taken_as_resolved": "57%"}, "Tauc gap": {"bar": "missed, with an error in a change of 23%, against a bar of 9% and 39% for predicting no change", "least_change_taken_as_resolved": "26%"}, "mean bond length": {"bar": "missed, with an error in a change of 2.7% among films, against a bar of 2% and 22% for predicting no change", "least_change_taken_as_resolved": "4%"}, "mean coordination number": {"bar": "missed, with an error in a change of 13% (15% among films), against a bar of 10% and 69% for predicting no change", "least_change_taken_as_resolved": "17%"}}}, "known_limit": "In the comparison with measurements, five of nine films with much La or Zr had a calculated κ of 1.6 to 1.8 times the measured one, though two of LaLuO₃ had a third too little. So a rise in κ that comes from adding either may not be real.", "density_g_per_cm3": {"mean": 6.693, "standard_error": 0.054, "cells": 6}, "youngs_modulus_gpa": {"mean": 140.164, "standard_error": 4.39, "cells": 6}, "refractive_index": {"mean": 2.039, "standard_error": 0.006, "cells": 4}, "static_dielectric_constant": {"mean": 17.57, "standard_error": 0.689, "cells": 4}, "tauc_gap_ev": {"mean": 5.41, "standard_error": 0.052, "cells": 4}, "mean_coordination": {"mean": 5.916, "standard_error": 0.045, "cells": 6}, "mean_bond_length_angstrom": {"mean": 2.051, "standard_error": 0.004, "cells": 6}, "formation_energy_ev_per_atom": {"mean": -3.57, "standard_error": 0.003, "cells": 6}, "reuss_lower_bound_on_youngs_modulus_gpa": 121.629, "neighbours": {"Al": {"O": {"number": 4.667, "median_distance_angstrom": 1.818}}, "Hf": {"O": {"number": 6.405, "median_distance_angstrom": 2.109}}, "O": {"Al": {"number": 0.7, "median_distance_angstrom": 1.818}, "Hf": {"number": 1.345, "median_distance_angstrom": 2.109}, "Zr": {"number": 1.135, "median_distance_angstrom": 2.125}}, "Zr": {"O": {"number": 6.394, "median_distance_angstrom": 2.125}}}, "spectrum": {"note": "Near and below the gap it includes the defect states that so fast a quench leaves.", "photon_energy_ev": [4.4, 4.9, 5.4, 5.9, 6.4, 6.9, 7.4, 7.9, 8.4], "epsilon_2": [0.0, 0.0, 0.023, 0.348, 1.276, 2.427, 3.729, 4.475, 4.909]}, "notes_on_the_results": {"remarks": ["HSE06's highest filled and lowest empty levels at Γ, which may be a defect's, lie 5.31, 5.24, 5.15, 5.54 eV apart in the cells. It puts the six levels on each side of the gap 1.16 eV further apart, on average, than r²SCAN does.", "Tauc's line is fitted to the cells' mean r²SCAN spectrum of independent electrons, raised by that much, where α is 30,000 to 200,000 cm⁻¹. α first reaches 10,000 cm⁻¹ at 5.60 eV and 100,000 cm⁻¹ at 6.20 eV.", "The cells' own indices are 2.046, 2.029, 2.051, 2.030, and those cells' mean density is 6.683 g/cm³."]}, "run_times": ["melt and quench on the learned potential PET-MAD-S 1.6 (with VASP's single points, to correct its pressure), 6 runs (100 to 103 atoms): 5,882 to 8,952 s each on 4 vCPUs (AMD EPYC).", "r²SCAN+rVV10 relaxation in VASP, 6 runs (100 to 103 atoms): 322 to 648 s each on 16 vCPUs (AMD EPYC, Intel Xeon).", "r²SCAN response to a field in VASP, 4 runs (100 to 103 atoms): 1,632 to 1,844 s each on 16 vCPUs (AMD EPYC).", "r²SCAN+rVV10 force constants in VASP, 4 runs (100 to 103 atoms): 478 to 656 s each on 16 vCPUs (AMD EPYC).", "r²SCAN+rVV10 elastic constants in VASP, 6 runs (100 to 103 atoms): 503 to 2,338 s each on 16 vCPUs (AMD EPYC).", "HSE06 levels in VASP, 4 runs (100 to 103 atoms): 171 to 383 s each on 16 vCPUs (AMD EPYC, Intel Xeon).", "r²SCAN optical spectrum in VASP, 4 runs (100 to 103 atoms): 631 to 853 s each on 16 vCPUs (AMD EPYC, Intel Xeon)."]}